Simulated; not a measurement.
{"material": "amorphous SiO₂/largely crystalline HfO₂ with an oxide layer of Sn", "family": "dipole layers between amorphous silica and largely crystalline hafnia", "design": {"dopant": "Sn", "codopant": null, "share": 50}, "added_cations_1e14_per_cm2": {"Sn": 7.26}, "method": "Learned potentials made this structure. NEP89 quenched the two films, and PET-MAD relaxed them, and then, with every mass set to 25 u, melted the middle of the stack at 5000 K, held it at 3200 K for 4.5 ps, cooled it to 1400 K in 9 ps and then to 100 K, and relaxed it. r²SCAN at 500 eV (PAW, Γ point, dipole correction) then relaxed it for up to 12 steps, towards 0.12 eV/Å. Atoms tagged 0 stayed where the potentials put them, and those tagged 2 moved as one body. The undoped stacks' and crystalline oxides' values were calculated beforehand in the DFT code, with the same PAW files. A threshold shift is the vacuum step of a blank, which is the same stack with a layer of HfO₂, less this stack's.", "check_against_measurements": "This method missed its check: for six elements, differences between mean shifts were 0.32 V off, where 0.25 was allowed and predicting no change gives 0.44. That supports a large change's direction, and not its size. The other quantities are unchecked. No measured shift was compared for Sn.", "limits": "There is no silicon channel, gate metal or fixed charge, and the layer was put at the interface by hand. The potentials have no explicit long-range electrostatics. PET-MAD's energies favour large dipoles more than r²SCAN's do, so it probably exaggerates differences between layers. The slab's free faces can set its gap. The melt's height is fixed by an assumed volume for each oxide, which the added thickness mostly repeats.", "note": "This is one small glass. Its step scatters from glass to glass by 0.6 to 1.2 V, depending on the layer, so only the mean of many is a prediction. A state's shares are as the DFT code divides it among the atoms, and another division would give other shares.", "zero_of_the_shifts": "The blank only adds HfO₂ to HfO₂, which should shift nothing, yet its vacuum step lies 0.26 ± 0.05 V from that of the stack with no layer, for an unknown cause. So the zero of these shifts is unsure by about that much, and those from the blank were mostly more negative than the measured ones. This layer's mean shift is negative from the blank and positive from the stack with no layer, so the calculation doesn't show which way it moves a threshold.", "threshold_shift_of_all_cells_V": {"mean": -0.005, "standard_error": 0.066, "cells": 121, "mean_from_the_stack_with_no_layer": 0.246}, "r2SCAN": {"vacuum_step_hafnia_less_silica_eV": -1.503, "slab_gap_eV": 2.566, "highest_filled_state_shares": {"Si": 0.0, "O": 0.96, "Hf": 0.04, "Sn": 0.0}, "lowest_empty_state_shares": {"Si": 0.02, "O": 0.58, "Hf": 0.05, "Sn": 0.35}, "threshold_shift_V": -0.113, "largest_force_left_eV_per_angstrom": 0.107, "dopants": {"Sn": {"effective_coordination_number": 4.54, "oxygen_bond_angstrom": 1.999, "share_of_its_oxygens_on_Si": 0.53, "share_of_its_oxygens_on_Hf": 0.62}}, "Si_O_Si_bridges": 38, "oxygens_on_one_Si": 21, "O_O_bonds": 0}, "structure_from_the_learned_potentials": {"cell_angstrom": [10.5, 10.5, 29.0], "elements": "Si O Si O O O O O O Si O O O O Si Si O Si O Si O O O O Si O Si Si O O Si O O Si Si Si O O O Si O Si O O O Si Si Si Si O O O O O O O O O O O Si Si O O Si O O Si O O O O Hf O O O O O O O O O O O Hf Hf Hf O Hf O O O O O Hf Hf O O Hf O Hf O O O Hf O O O O Hf Hf O O Hf O O O O Hf Hf O O Hf Hf O O Hf O O Hf O O O Hf Hf O O O Hf O Hf O Hf O Sn Sn O O O O O O O O O O Sn O Sn O O Sn Sn Sn O O O Sn", "tags": "111010101100101011100001100001100000100110101101111001101110001000011100111121222112111212221112212122221211222122212111211211122111122112212222111111111111111111111111", "positions_angstrom": [[8.297, 10.024, 14.296], [2.168, 1.551, 10.302], [2.668, 0.034, 10.826], [9.895, 1.526, 5.988], [5.718, 0.58, 10.052], [2.95, 8.216, 5.266], [7.533, 8.513, 14.577], [3.954, 6.67, 8.691], [7.609, 2.732, 14.35], [7.239, 1.805, 13.034], [7.539, 0.433, 5.22], [5.524, 9.154, 5.191], [0.628, 6.924, 11.729], [8.316, 4.594, 7.632], [6.325, 9.613, 10.412], [4.426, 3.384, 8.514], [3.867, 0.679, 11.735], [7.246, 4.401, 8.835], [8.506, 1.703, 12.025], [0.412, 2.685, 6.531], [1.203, 8.597, 7.177], [1.874, 0.763, 8.156], [1.94, 2.366, 6.115], [7.096, 5.666, 9.875], [7.148, 5.719, 11.492], [10.326, 4.081, 5.966], [7.068, 9.426, 5.661], [8.041, 10.284, 8.261], [0.317, 2.795, 8.16], [5.644, 8.389, 9.621], [1.803, 0.142, 15.295], [9.375, 7.399, 7.212], [2.1, 6.208, 6.76], [9.219, 7.242, 5.594], [4.06, 9.236, 5.921], [2.875, 1.327, 6.966], [3.871, 4.944, 16.377], [3.12, 4.274, 8.186], [8.546, 5.795, 5.269], [6.511, 3.468, 15.306], [1.352, 10.022, 11.614], [1.636, 7.568, 5.988], [6.14, 9.286, 11.962], [5.764, 4.244, 8.161], [7.741, 3.144, 9.696], [4.988, 1.652, 11.025], [8.265, 1.59, 6.097], [4.191, 8.289, 8.947], [0.316, 6.428, 10.202], [4.546, 2.904, 10.085], [7.828, 9.838, 9.8], [0.289, 7.352, 5.061], [3.415, 0.221, 5.922], [9.877, 5.122, 10.253], [3.201, 9.279, 9.867], [9.588, 9.929, 7.925], [7.949, 4.492, 12.16], [9.493, 0.847, 14.222], [0.978, 9.189, 15.189], [7.849, 1.303, 7.675], [10.303, 8.498, 7.975], [2.657, 5.803, 8.235], [1.639, 5.97, 9.438], [7.112, 9.356, 7.293], [8.732, 4.411, 6.088], [4.313, 8.902, 7.472], [8.168, 8.371, 5.06], [0.971, 1.688, 9.191], [10.226, 1.578, 10.277], [10.353, 7.825, 9.458], [4.19, 2.051, 7.611], [7.878, 3.098, 5.595], [3.958, 9.846, 17.685], [3.323, 1.196, 18.243], [0.942, 5.911, 20.307], [1.498, 1.015, 13.935], [0.711, 4.316, 23.939], [5.708, 6.123, 12.179], [4.213, 4.316, 23.939], [0.712, 9.565, 23.94], [9.464, 1.907, 21.93], [0.689, 8.498, 20.203], [9.585, 1.766, 17.956], [7.712, 9.564, 23.939], [0.005, 0.798, 12.36], [0.745, 4.942, 18.663], [5.991, 7.56, 19.901], [4.214, 9.565, 23.939], [2.401, 7.619, 19.915], [5.963, 9.882, 22.12], [5.961, 1.909, 21.93], [9.464, 9.882, 22.119], [8.132, 0.434, 20.273], [5.841, 6.544, 18.151], [9.22, 5.396, 16.037], [2.462, 8.414, 23.51], [4.209, 7.125, 23.877], [9.287, 4.791, 18.119], [9.464, 3.165, 23.512], [0.36, 0.558, 19.997], [4.213, 5.75, 22.409], [7.715, 4.315, 23.94], [7.715, 7.123, 23.88], [4.214, 1.875, 23.887], [9.49, 9.37, 19.88], [2.462, 4.634, 22.121], [2.162, 3.536, 18.04], [4.236, 8.749, 19.557], [9.464, 4.629, 22.117], [5.963, 3.164, 23.513], [9.464, 8.414, 23.511], [2.206, 8.87, 18.002], [0.713, 7.123, 23.884], [4.214, 0.503, 22.414], [2.457, 7.16, 21.926], [0.365, 3.166, 19.689], [0.714, 1.874, 23.885], [9.694, 9.014, 17.849], [9.046, 2.192, 19.907], [1.259, 1.708, 18.55], [2.465, 1.912, 21.932], [7.603, 8.578, 19.202], [7.63, 8.7, 17.094], [2.463, 3.166, 23.514], [5.624, 2.368, 16.064], [9.699, 6.3, 14.375], [7.252, 4.832, 18.565], [5.964, 4.632, 22.122], [5.964, 7.158, 21.928], [3.918, 2.832, 16.952], [7.369, 5.99, 20.197], [5.21, 3.862, 18.379], [8.378, 10.324, 15.993], [7.714, 0.5, 22.412], [0.712, 5.752, 22.41], [5.712, 4.457, 14.336], [4.209, 6.184, 20.254], [7.713, 1.873, 23.882], [0.714, 0.502, 22.413], [7.465, 4.238, 16.394], [7.715, 5.749, 22.41], [9.466, 7.157, 21.928], [5.963, 8.415, 23.51], [2.464, 9.886, 22.122], [1.416, 3.266, 14.139], [6.162, 7.806, 13.216], [0.972, 0.935, 16.541], [0.397, 6.282, 16.876], [0.316, 2.887, 12.502], [7.51, 3.278, 19.672], [8.086, 6.851, 16.727], [2.378, 4.942, 13.638], [2.836, 2.69, 15.357], [10.312, 3.473, 15.491], [7.036, 0.354, 13.711], [7.917, 7.135, 12.015], [9.676, 7.472, 12.86], [3.28, 10.314, 15.832], [9.199, 3.386, 11.007], [5.906, 2.23, 12.237], [9.359, 9.428, 13.027], [9.545, 1.626, 16.015], [4.151, 5.506, 18.301], [4.07, 5.493, 14.454], [2.395, 6.352, 18.31], [4.664, 7.367, 14.455], [5.777, 9.363, 17.207], [0.74, 8.206, 16.888]]}, "structure_after_r2SCAN": {"cell_angstrom": [10.5, 10.5, 29.0], "elements": "Si O Si O O O O O O Si O O O O Si Si O Si O Si O O O O Si O Si Si O O Si O O Si Si Si O O O Si O Si O O O Si Si Si Si O O O O O O O O O O O Si Si O O Si O O Si O O O O Hf O O O O O O O O O O O Hf Hf Hf O Hf O O O O O Hf Hf O O Hf O Hf O O O Hf O O O O Hf Hf O O Hf O O O O Hf Hf O O Hf Hf O O Hf O O Hf O O O Hf Hf O O O Hf O Hf O Hf O Sn Sn O O O O O O O O O O Sn O Sn O O Sn Sn Sn O O O Sn", "tags": "111010101100101011100001100001100000100110101101111001101110001000011100111121222112111212221112212122221211222122212111211211122111122112212222111111111111111111111111", "positions_angstrom": [[8.346, 10.166, 14.279], [2.116, 1.527, 10.332], [2.668, 0.023, 10.85], [9.895, 1.526, 5.988], [5.729, 0.637, 10.035], [2.95, 8.216, 5.266], [7.579, 8.661, 14.588], [3.954, 6.67, 8.691], [7.62, 2.816, 14.371], [7.238, 1.91, 13.03], [7.539, 0.433, 5.22], [5.524, 9.154, 5.191], [0.677, 6.946, 11.707], [8.316, 4.594, 7.632], [6.318, 9.666, 10.401], [4.426, 3.384, 8.514], [3.877, 0.698, 11.723], [7.238, 4.436, 8.833], [8.514, 1.817, 12.036], [0.412, 2.685, 6.531], [1.203, 8.597, 7.177], [1.874, 0.763, 8.156], [1.94, 2.366, 6.115], [7.081, 5.713, 9.863], [7.178, 5.814, 11.479], [10.326, 4.081, 5.966], [7.068, 9.426, 5.661], [8.041, 10.284, 8.261], [0.317, 2.795, 8.16], [5.622, 8.427, 9.645], [1.819, 0.377, 15.229], [9.375, 7.399, 7.212], [2.1, 6.208, 6.76], [9.219, 7.242, 5.594], [4.06, 9.236, 5.921], [2.875, 1.327, 6.966], [3.86, 5.286, 16.273], [3.12, 4.274, 8.186], [8.546, 5.795, 5.269], [6.564, 3.624, 15.325], [1.371, 10.022, 11.683], [1.636, 7.568, 5.988], [6.131, 9.399, 11.96], [5.764, 4.244, 8.161], [7.727, 3.19, 9.717], [4.988, 1.688, 11.023], [8.265, 1.59, 6.097], [4.182, 8.294, 8.948], [0.326, 6.46, 10.186], [4.506, 2.929, 10.091], [7.822, 9.849, 9.799], [0.289, 7.352, 5.061], [3.415, 0.221, 5.922], [9.844, 5.196, 10.232], [3.178, 9.279, 9.87], [9.588, 9.929, 7.925], [7.97, 4.592, 12.163], [9.561, 0.968, 14.177], [1.004, 9.421, 15.125], [7.849, 1.303, 7.675], [10.303, 8.498, 7.975], [2.657, 5.803, 8.235], [1.628, 5.967, 9.425], [7.112, 9.356, 7.293], [8.732, 4.411, 6.088], [4.313, 8.902, 7.472], [8.168, 8.371, 5.06], [0.953, 1.677, 9.184], [10.2, 1.586, 10.258], [10.368, 7.867, 9.469], [4.19, 2.051, 7.611], [7.878, 3.098, 5.595], [3.98, 10.197, 17.604], [3.326, 1.545, 18.147], [0.92, 6.368, 20.208], [1.555, 1.244, 13.854], [0.698, 4.82, 23.848], [5.758, 6.243, 12.192], [4.2, 4.82, 23.848], [0.699, 10.069, 23.849], [9.451, 2.411, 21.839], [0.729, 8.973, 20.151], [9.633, 2.161, 17.844], [7.699, 10.068, 23.848], [0.058, 0.911, 12.319], [0.784, 5.293, 18.62], [5.96, 8.002, 19.815], [4.201, 10.068, 23.848], [2.391, 8.033, 19.82], [5.95, 10.386, 22.029], [5.948, 2.413, 21.839], [9.451, 10.385, 22.028], [8.149, 0.878, 20.167], [5.857, 6.984, 18.044], [9.275, 5.62, 15.987], [2.449, 8.918, 23.419], [4.196, 7.628, 23.786], [9.337, 5.09, 18.081], [9.45, 3.669, 23.421], [0.348, 0.973, 19.922], [4.2, 6.253, 22.318], [7.702, 4.819, 23.849], [7.702, 7.627, 23.789], [4.201, 2.379, 23.795], [9.484, 9.751, 19.858], [2.449, 5.138, 22.03], [2.162, 3.876, 17.932], [4.213, 9.184, 19.499], [9.45, 5.133, 22.026], [5.95, 3.668, 23.422], [9.45, 8.918, 23.42], [2.218, 9.196, 17.903], [0.7, 7.627, 23.792], [4.201, 1.006, 22.323], [2.444, 7.664, 21.835], [0.423, 3.535, 19.636], [0.7, 2.378, 23.794], [9.697, 9.246, 17.823], [9.059, 2.625, 19.796], [1.262, 2.062, 18.47], [2.452, 2.416, 21.84], [7.598, 8.984, 19.168], [7.629, 8.914, 17.055], [2.45, 3.67, 23.423], [5.646, 2.584, 16.128], [9.724, 6.554, 14.34], [7.283, 5.252, 18.494], [5.951, 5.136, 22.03], [5.951, 7.662, 21.837], [3.921, 3.195, 16.908], [7.353, 6.435, 20.108], [5.233, 4.286, 18.283], [8.418, 10.515, 15.962], [7.701, 1.003, 22.321], [0.699, 6.255, 22.319], [5.775, 4.606, 14.34], [4.214, 6.612, 20.152], [7.7, 2.377, 23.791], [0.701, 1.006, 22.322], [7.553, 4.425, 16.354], [7.702, 6.253, 22.319], [9.453, 7.661, 21.837], [5.95, 8.918, 23.418], [2.451, 10.39, 22.031], [1.46, 3.46, 14.026], [6.234, 7.936, 13.209], [0.976, 1.187, 16.447], [0.427, 6.564, 16.792], [0.329, 3.031, 12.412], [7.527, 3.736, 19.65], [8.105, 7.032, 16.75], [2.473, 5.083, 13.456], [2.892, 2.982, 15.274], [10.345, 3.699, 15.354], [7.064, 0.46, 13.698], [7.965, 7.245, 11.961], [9.736, 7.632, 12.764], [3.302, 10.573, 15.744], [9.197, 3.465, 11.001], [5.892, 2.296, 12.236], [9.37, 9.563, 12.977], [9.55, 1.868, 15.916], [4.182, 5.926, 18.175], [4.133, 5.645, 14.32], [2.406, 6.7, 18.232], [4.691, 7.527, 14.371], [5.793, 9.654, 17.159], [0.739, 8.492, 16.835]]}, "run_times": ["melt and quench of 2 cells with the learned potential PET-MAD, 64 runs (168 atoms): 2,210 to 6,397 s each on 4 vCPUs (AMD EPYC, Intel Xeon).", "r²SCAN relaxation, 126 runs (168 atoms): 108 to 1,826 s each on 16 vCPUs (AMD EPYC, Intel Xeon).", "HSE06 single point, 4 runs (168 atoms): 455 to 894 s each on 16 vCPUs (AMD EPYC, Intel Xeon)."]}